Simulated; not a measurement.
{"formula": "Na2GaCrO4", "space_group": "P2/m", "property": "refractive index and optical absorption", "method": {"name": "r²SCAN+U by independent particles, moved to HSE06's gap, without excitons, local fields, phonons or spin–orbit coupling", "program": "dft", "known_error": "We have no test on magnets, and in our tests on 54 other crystals with direct gaps over 1.2 eV, it missed the refractive index measured below the gap by 3% on average."}, "notes": ["In a magnet one shift for all transitions is crude, and those within an ion's own shell, which colour many such crystals, are missing.", "The onsets share the error of HSE06's gap. In our tests on 44 magnetic insulators of 3d metals, HSE06 missed the measured gap, mostly an edge of absorption, by 0.7 eV on average, and was usually too wide.", "The remaining notes are on the crystal's structure and ground state.", "In our tests on oxides, the gap in r²SCAN with a U missed measured ones by 0.5 eV on average, and was about as often too wide as too narrow.", "r²SCAN+U can choose the wrong magnetic order, or give one to a crystal that really has none."], "values": {"refractive_index_at_long_wavelengths": 1.87, "electronic_permittivity": 3.48, "refractive_index_at_589_nm": 1.9, "refractive_index_at_589_nm_by_polarisation": {"perpendicular to the ab plane": 1.82, "along b": 1.94, "along a": 1.94}, "birefringence_at_long_wavelengths": 0.113, "birefringence_at_589_nm": 0.124, "abbe_number": 39, "onset_of_direct_absorption_at_1_per_μm_eV": 5.13, "onset_above_band_gap_eV": 0.25, "onset_of_direct_absorption_at_10_per_μm_eV": 6.08, "direct_absorption_at_589_nm_per_μm": 0, "efficiency_of_an_ideal_solar_cell_0.5_μm_thick_by_direct_absorption_percent": 0.0}, "structure": {"cell": {"a": 5.177, "b": 2.974, "c": 5.572, "beta": 107.95}, "sites": [["Na", "1a", 0, 0, 0], ["Na", "1e", 0.5, 0.5, 0], ["Ga", "1f", 0, 0.5, 0.5], ["Cr", "1g", 0.5, 0, 0.5], ["O", "2m", 0.2323, 0, 0.6982], ["O", "2n", 0.2661, 0.5, 0.3015]], "relaxed_in": "r²SCAN+U (U = 1 eV on Cr)", "starting_structure": "a calculated one from the Alexandria database"}, "ground_state": {"method": "r²SCAN+U", "program": "dft", "energy_above_hull_meV_per_atom": 10, "magnetic_order": "antiferromagnetic"}, "notes_on_the_results": {"notes": ["Every transition is moved up by 1.23 eV, which makes the least direct gap 4.99 eV, as in HSE06. The band gap in HSE06 is 4.89 eV, and without phonons nothing is absorbed between the two.", "The transition across r²SCAN+U's least direct gap is forbidden or nearly so: its Kane energy 2|p|²/m is under 0.01 eV. The first transition at that point whose mean Kane energy is 1 eV or more lies 1.59 eV higher.", "Some polarisation reaches 1 per μm at 5.03 eV, and at 5.21 eV all of them do, a spread of 0.18 eV. The first polarisation lies at 42° from c and the last at 15° from a, 81° apart.", "Up to 12 eV, the mean ε₂, smoothed by 0.1 eV, has peaks of 4.6 at 6.8 eV and 4.8 at 8.1 eV."]}, "run_times": {"this_property": ["HSE06 single point with band energies (16 atoms, 48 k-points, bands at 4 k-points, spin-polarised): 17 s on 16 vCPUs (AMD EPYC).", "r²SCAN+U single point with independent-particle optics (16 atoms, 288 k-points, 119 bands, k·p interpolation between the k-points, spin-polarised): 26 s on 16 vCPUs (AMD EPYC).", "r²SCAN+U single point with independent-particle optics (16 atoms, 288 k-points, 1 k-point for the optics, 36 empty bands, spin-polarised): 28 s on 16 vCPUs (Intel Xeon).", "Together these used 19 vCPU-minutes."]}}